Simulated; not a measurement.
{"formula": "La4PtTeSe2", "space_group": "P2/m", "property": "plasma frequency and Fermi velocity", "method": {"name": "r²SCAN+rVV10", "program": "The DFT code and BoltzTraP2 26.3.1", "known_error": "In our tests on 28 metals, its plasma frequencies missed the measured ones by 13% in the median and were mostly too high, most of all in the magnets Fe and FeSn, at 1.7 and 2.6 times the measured."}, "notes": ["BoltzTraP2 interpolated the bands from 1744 irreducible k-points. The sums over the Fermi surface are at 300 K, without spin–orbit coupling. The plasma frequency is Drude's, unscreened. All electrons are taken to have one mean free path λ, which isn't calculated. Correlations that make electrons heavier are left out."], "structure": {"cell": {"a": 7.624, "b": 4.281, "c": 7.715, "beta": 109.59}, "sites": [["La", "2m", 0.2651, 0, 0.7613], ["La", "2n", 0.235, 0.5, 0.2251], ["Pt", "1a", 0, 0, 0], ["Te", "1f", 0, 0.5, 0.5], ["Se", "1e", 0.5, 0.5, 0], ["Se", "1g", 0.5, 0, 0.5]], "relaxed_in": "r²SCAN+rVV10", "starting_structure": "a calculated one from the Alexandria database"}, "values": {"plasma_frequency_eV": 2.46, "rms_fermi_velocity_1e5_m_per_s": 3.3, "resistivity_times_mean_free_path_1e-16_ohm_m2": 29.2, "lowest_plasma_frequency_eV": 1.81, "highest_plasma_frequency_eV": 2.82, "resistivity_times_mean_free_path_along_best_axis_1e-16_ohm_m2": 23.0, "resistivity_times_mean_free_path_along_worst_axis_1e-16_ohm_m2": 47.9}, "ground_state": {"method": "r²SCAN+rVV10", "program": "dft", "energy_above_hull_meV_per_atom": 53, "magnetic_order": "none"}, "notes_on_the_results": {"notes": ["The plasma frequency is 2.82 eV at 2° from [101], 2.63 along b and 1.81 at 2° from [10−1], with a root mean square of 2.46. On their own k-mesh, these sums have 0.63 states per eV and atom at the Fermi level.", "The resistivity times λ is 23.0 × 10⁻¹⁶ Ω m² along [101], 26.1 along b and 47.9 at 2° from [10−1], with a harmonic mean of 29.2."]}, "run_times": {"this_property": ["r²SCAN+rVV10 single point with band energies, 7 runs (8 atoms, 200 k-points): from 10 s (bands at 250 k-points) to 55 s (bands at 1,744 k-points) on 16 vCPUs (AMD EPYC), summing to 2.8 min.", "BoltzTraP2, band interpolation and Boltzmann transport, 4 runs (8 atoms, 5 bands): from 2 s (100 irreducible k-points) to 14 s (1,744 irreducible k-points) on 4 vCPUs (AMD EPYC), summing to 21 s.", "Together these used 45 vCPU-minutes."]}}